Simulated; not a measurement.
{"film": "Mo", "face": "Mo(111)", "precursor": "MoO2(acac)2", "co_reactants": ["Si2H6"], "abbreviations": {"Hacac": "acetylacetone (enol), C5H8O2", "acac": "acetylacetonate, C5H7O2"}, "about": "A calculated cycle of thermal atomic layer deposition (ALD), in growth on one face of the film itself, so it says nothing of nucleation on another material. Its values are calculated, and use a measurement only where they say so. The precursor and the process may never have been tried, and volatility wasn't calculated. * marks an adsorbed species, (g) a gas and (s) a solid. Formulas show which atoms are joined, and no multiple bonds.", "caveat": "In rev-vdW-DF2's tests of this slab with Cl, CO and an adatom, a finer k-mesh than the energies' moved an energy of adsorption by up to 0.03 eV (1.5%), a wider cell (where the site was the same) by 0.010 eV (0.6%), and more held layers by 0.06 eV (3.7%), where the percentages are of those energies' mean size.", "series": ["Thermal ALD on Mo(111) with Si2H6, in which the metal's precursor changes", "Thermal ALD on Mo(111) from MoO2(acac)2, in which the co-reactant changes", "Thermal ALD from MoO2(acac)2 and Si2H6, in which the film or its face changes"], "conditions": "MoO2(acac)2 at 10 Pa for 2 s, then Si2H6 at 100 Pa for 10 s, each followed by 5 s in vacuum.", "method": {"slab": "The slab was cut from the crystal at rev-vdW-DF2's lattice (a = 3.149 Å), and is 9.7 Å thick, with its lowest 50% of atoms held. In rev-vdW-DF2 its surface energy is 8% above that of the lowest face that was tried, (110).", "dft": "Plane-wave PAW DFT in our DFT code. Each adsorbed fragment and each step was calculated alone on a slab about 11 to 14 Å wide. Learned potentials proposed poses and paths, and rev-vdW-DF2 gave the structures and the adsorbates' harmonic vibrations. r²SCAN+rVV10, optB88-vdW and RPBE are single points on those. optB88-vdW is close kin to rev-vdW-DF2, so their agreement shows little. RPBE has no dispersion, and can leave a molecule unbound on those structures, which acts as a false barrier to its landing, so its kinetics means little for bulky precursors.", "network": "The steps were listed by rule: the loss of each ligand, the scissions of small fragments, chosen transfers of H and of ligands, and the ways to volatile products. A step outside that list may be faster. A metal complex or silane that any of our cycles doses is taken only in the pose in which it lands, even where a step makes it on the face. Some have a form that is lower by 0.2 to about 2 eV, so such a step can be far too slow. A larger ligand breaks down only by the one or two routes that a rough search with the learned potential PET-MAD found easiest, and takes H in one order. That choice matters: for one Ru precursor, adding other cycles' carbon fragments cut the growth 7 to 600 times, and the precursor's own deposition thousands of times.", "rates": "Harmonic transition-state theory, on the adsorbates' own modes less a saddle's lowest, with those under 50 cm⁻¹ raised to that, and ideal gases with their full entropy. There's no tunnelling, and equivalent paths count once. Diffusion and a molecule's landing in its adsorbed state are assumed to have no barrier. An atom joins or leaves a solid, with no barrier, as a bare adatom. On a flat face a lone one usually lies well above the solid, so the last ligand may leave more easily at a real step or island. A metal atom can also do so with one of the face's O, as at a kink, and in a further run with one halogen. Either can give etching, which may or may not be real. Where DFT's layers of a compound film's own elements, or of Al or Zn, gather into islands, atoms also pass straight between those and the solids, which can speed etching as well as growth, though a step's values are a lone adatom's. Other atoms first have to leave theirs.", "simulation": "Our own mean-field rate equations, with 15 sites a nm² and nothing fitted to measurements, ran from the clean face for up to 100 cycles. Residues can go on building up for thousands, so even a growth that isn't marked as still changing may later fall, or stop. By-products never return, one with a metal, Si or B but no C or H leaves no faster than its vapour pressure in that functional allows (where it isn't also a reactant, and the calculated solids and 100 Pa of O2 can make it up; RPBE's is often many powers of ten above the others', and can give false etching), and the face keeps its structure. In a cycle, residues stay on top and block the face, and a solid that their chemical potentials favour is only noted. The precursor was also run by itself, on the steps that all its cycles on this face share, and once more with its metal's carbides, nitrides, oxides and phosphides free to grow and one atomic layer of the film within reach. Any carbon of its own can also become graphite, with no barrier, in a third such run, and in no other. In those three its own O, and its N except on a nitride, are crowded as its other fragments are. No other solid has a surface of its own, so the model can miss the growth of an oxide that ends a real window. The cycles ended sooner only where they repeated exactly, or were very slow to integrate. Any others are marked as still changing if their deposit varied by over 5% plus 0.005 atoms a nm² in the last 30, unless they swing. A swing's mean can depend on the time steps. Si or B that nothing takes up stays adsorbed, so its dose limits itself by assumption. Bare foreign adatoms that are under 1e-20 a site name no solid, unless the face also holds islands of them, or bare carbon chains.", "crowding": "A fragment's binding weakens as in DFT's layers of it, or of one with the same two or more atoms other than H, and steeply beyond the densest, which a small cell can make too sharp for a large ligand. Any other, and NH3, is raised by the layer's spreading pressure times its van der Waals footprint, and if it's volatile by at most its binding. Any attraction in DFT's layers is left out, unless single atoms gather into islands. A gas with a calculated vapour pressure counts as volatile above 1e-4 Pa, a sharp switch that can itself start or stop the growth. Only this cycle's own layers lend their curves, so another cycle on this face may crowd the same fragment differently. A molecule that may lie on top of the layer takes almost no room, so one that evaporates slowly can pile up past a layer. A metal complex's saddle is raised as its reactants are, and any other by the mean of its two sides. There are no hydrogen bonds between unlike species, so NH3 and H2O are hindered too much. In 5678 of our rev-vdW-DF2 calculations of a fragment or a saddle in a layer of another, made after this rule was chosen, the mean rise was 0.52 eV, and 0.80 eV by this rule, whose mean error was 0.50 eV (77% of the rises' mean size). 40% of those layers were of O, CO, Cl or F, and 75% on pure metals. A full layer can jam, since a step's products need their whole size in it, which can give a false lack of growth. Growth can be very sensitive to those sizes: making one residue 7% smaller cut one cycle's a hundredfold, and giving fragments that differ only in H their own sizes, in place of one, moved some onsets by over 200 K, in several functionals alike. The model also assumes that H crowds only H, that bare metal atoms crowd only each other, that a co-reactant's own O, N, halogen, Si, B, Al or Zn species crowd only each other (but for O beside a halide or oxide precursor), and that all the rest crowd each other. In DFT's layers those groups do crowd each other. The assumption stands in for a real layer's defects and for reactions on top of it, so the groups' amounts can add up to more than a real face holds. One further run has a single group. Where a layer was calculated in two cells, and its lone fragment binds more strongly in the wider one than in the narrower, that gain is left out, as is any smaller repulsion. MoO and MoOH take MoO2's curve, scaled by their footprints."}, "checks_against_measurements": ["This model missed our pass mark against published processes (70% of each outcome right, and temperatures within 50 K, better than guessing their median and 75% in order). So did an earlier version, whose cases guided its changes. It ran at its own doses, on flat faces, and is fitted to no case, but wasn't built blind to any. Growth counted, self-limited or not, at any temperature that the paper tried, unless one foreign solid stayed favoured. The figures are rev-vdW-DF2's. Its new cases are too few for a pass. Of 6 processes that grew the metal, it grew it in 3, but all of those are just old cases with one more dose. In 6 that grew an oxide or a nitride, it grew no metal, but nothing else either. For 7 precursors, its temperatures of decomposition were a mean 219 K from the published ones (42% of the absolute temperature; +162 K with its sign), or 120 K (23%; +40 K) if their carbon can become graphite, against 85 K for guessing their median. Many of the published ones are only upper bounds, and one is disputed. On the old cases, which are no test of the changes, it grew the metal in 19 of the 24 that did (RPBE in 4, and rev-vdW-DF2 in 2 if every adsorbate crowds every other), and wrongly in 3 of the 11 that didn't. It was off by 78 K (16%; +58 K) in 18 lowest reported temperatures of growth, against 47 K for guessing, and by 267 K (50%; +255 K) in 8 of decomposition, or 126 K (24%; +37 K) with graphite, against 86 K. Temperatures outside 50 to 650 °C count as those ends, and without graphite 9 of the 15 precursors didn't decompose below 650 °C. Most of the processes that grew the metal burn the ligands of Ru, Rh or Ir, and none confirms the model's growth from a chloride, or of a silicide or an aluminide.", "The model also missed our pass mark on published processes for Co, Cu, Ni, Pt, W and four nitrides, with no silicide or aluminide among them. They were listed beforehand, but the model was then changed after runs on closely related cycles, and a few weren't calculated. In rev-vdW-DF2 it grew the metal in 13 of 15 that did (7 if every adsorbate crowds every other, and 4 in RPBE), though two of those were only a Cu precursor's own decomposition. The count stayed at 13 until more of nitrogen's steps were added, which made it 14, but that came after these results had been seen, so the gain is no test. It grew the metal in just 2 of 12 more that had been set aside as poorer tests. It grew a conducting nitride in 2 of 10 that did, and only from 450 °C. Of 28 that gave an oxide, another nitride or nothing, it wrongly grew the conductor in 11 (4 with that crowding), and nothing in 14. With O₂ or O₃ as the only co-reactant, all 12 processes of Co, Cu, Ni and W really gave oxides, but it gave the metal in 7. It was off by a mean 122 K (23% of the absolute temperature; +89 K with its sign) in 11 lowest reported temperatures of growth, most of all on the nitrides, against 79 K for guessing their median. In 11 temperatures of decomposition, many only bounds and none on Cu or Ni, it was off by 264 K (51%; +264 K), or 135 K (26%; +84 K) with graphite, against 66 K. Those figures count as 650 °C the 2 that didn't grow below that, and the 7 that didn't decompose (1 with graphite).", "Against the tabulated enthalpies of 26 whole reactions of 12 precursors (halides, carbonyls and RuO₄), for each molecule of precursor, the mean absolute error was 1.57 eV (47% of the mean size) in rev-vdW-DF2, 1.59 (47%) in r²SCAN+rVV10, 1.94 (57%) in optB88-vdW and 1.76 (52%) in RPBE. Every one was too far uphill in every method, so the methods' spread doesn't show this error. VASP repeated three of them in all but RPBE, and was a further 0.05 to 0.36 eV uphill (2% to 13% of the error). In rev-vdW-DF2, 93 differences between them of over 0.3 eV (5.1 on average) were 15% off, and 95% had the right sign. So rev-vdW-DF2 missed our pass mark (0.5 eV and 15%). For 3 that burn two precursors' ligands, the mean absolute error was 5.53 eV (8.9% of the mean size) in rev-vdW-DF2, 4.46 (7.1%) in r²SCAN+rVV10, 5.67 (9.1%) in optB88-vdW and 4.88 (7.8%) in RPBE. So rev-vdW-DF2 missed our pass mark (the same).", "Against 15 barriers of small molecules on Ru, Rh, Ir and NiAl, derived from measurements (three are those of functionals that match molecular beams, one of them RPBE), the mean absolute error was 0.41 eV (46% of the mean size) in rev-vdW-DF2, 0.50 (55%) in r²SCAN+rVV10, 0.35 (39%) in optB88-vdW and 0.16 (18%) in RPBE. On average rev-vdW-DF2 put the 7 from the gas 0.56 eV (77%) too low, the 5 splittings on the surface 0.29 eV (31%) too low and the 3 recombinations 0.28 eV (22%) too high. In rev-vdW-DF2, 29 differences between them of over 0.2 eV (0.87 on average) were 58% off, and 86% had the right sign. So rev-vdW-DF2 missed our pass mark (0.2 eV and 25%, with differences under 50% off and 85% right in sign). RPBE met it. Trends between faces are barely tested. No measured case had a halogen, a precursor or a large ligand, or was on Mo or a silicide.", "Against 9 binding energies of H, O and small molecules on Ru, Rh and Ir, derived from measurements, the mean absolute error was 0.33 eV (29% of the mean size) in rev-vdW-DF2, 0.49 (43%) in r²SCAN+rVV10, 0.33 (29%) in optB88-vdW and 0.29 (25%) in RPBE. In rev-vdW-DF2, all of them were too strong. RPBE's error is mostly that of NH₃ and two alkanes, which it binds too weakly or not at all. In rev-vdW-DF2, 7 differences between them of over 0.2 eV (0.61 on average) were 25% off, and 100% had the right sign. So rev-vdW-DF2 missed our pass mark (0.2 eV and 25%, with differences under 50% off and 85% right in sign). Trends between faces are barely tested. No measured case had a halogen, a precursor or a large ligand, or was on Mo or a compound."], "this_network": {"fragments": 101, "steps": {"with a saddle": 170, "with no saddle on their lowest proposed path": 6, "with an estimated top": 7, "dropped, since a fragment of theirs falls apart by itself": 1, "left out for want of a value": 1}, "layers": 16, "left_out": ["Mo(acac)2* + O* → Mo(CH3C(O)CHC(CH2)O)(acac)* + OH*"]}, "how_steps_are_given": "Each functional's list is the reaction energy and the barrier (electronic, in eV), and log10 of the rate constant per second at 200, 300 and 400 °C. All are for the bare face, and count from reactants that lie apart, so crowding changes them. A rate is the constant times each reactant's coverage, and a landing's is for one site at its dose's pressure. The bonds and the prefactor are rev-vdW-DF2's, and the prefactor goes with the electronic barrier at 300 °C. The lists of fastest steps rank only scissions, chosen transfers and desorption, and not additions or most other reverse steps, which may be faster.", "cycle": {"simulation": "rev-vdW-DF2's at 400 °C", "outcome": "no growth of Mo, with solid MoSi2 favoured", "route": "A closed route for one unit of film, which doesn't run at any useful rate. It's pieced together from the commonest steps in any of that simulation's cycles, with a preference for taking up a co-reactant and for ordinary by-products.", "net": {"reaction": "MoO2(acac)2(g) + 3 Si2H6(g) → Mo(s) + 2 CH2CCHCCH(g) + 6 SiO(g) + 12 H2(g)", "electronic energy, and free energy at 200, 300 and 400 °C with each gas at 1 bar, in eV": {"rev-vdW-DF2": [15.97, 4.07, 1.92, -0.24], "r²SCAN+rVV10": [19.05, 7.15, 5.0, 2.84], "optB88-vdW": [15.81, 3.91, 1.75, -0.4], "RPBE": [14.81, 2.92, 0.76, -1.4]}, "agreement": "The functionals agree on the sign at 300 °C, where they differ by up to 4.24 eV, or 180% of its mean size.", "by_other_methods": {"about": "Enthalpy at 298 K, partly from measurement. The gases and the solid's free atoms are in each method, in Gaussians, with rev-vdW-DF2's vibrations. The atoms condense by their elements' measured enthalpies of sublimation (CRC Handbook, 2000), and a compound forms from its elements in rev-vdW-DF2. It has no spin–orbit coupling, whose lowering of a heavy atom would put deposition further downhill. No rate or simulation uses it. Against the tabulated enthalpies of 12 reductions of gaseous halides and oxides by H₂, the mean absolute error was 0.46 eV (20% of the mean size) in ωB97M-V, 0.55 (23%) in ωB97M(2) and 0.35 (15%) in CCSD(T). So ωB97M-V missed our pass mark (0.5 eV and 15%). On the 26 reactions by which the slabs' methods were checked, the mean absolute error was 0.72 eV (21% of the mean size) in ωB97M-V, 0.85 (25%) in ωB97M(2) and 0.32 (9.4%) in CCSD(T). On the 3 that burn ligands, the mean absolute error was 1.68 eV (2.7% of the mean size) in ωB97M-V, 1.68 (2.7%) in ωB97M(2) and 0.32 (2.1%) in CCSD(T) (on the 1 that gave a value). No scored case had Rh or Ir.", "enthalpy_at_25_°C_eV": {"CCSD(T)": 13.63, "ωB97M-V": 13.41, "ωB97M(2)": 14.14}}}, "doses": [{"dose": "MoO2(acac)2", "sum": "MoO2(acac)2(g) + 6 Si* → Mo(s) + 2 CH2CCHCCH(g) + 6 SiO(g) + 3 H2(g)", "steps": [{"step": "MoO2(acac)2(g) → MoO2(acac)2*", "rev-vdW-DF2": [-6.98, 0.0, 3.7, 3.6, 3.6], "r²SCAN+rVV10": [-7.83, 0.0, 3.7, 3.6, 3.6], "optB88-vdW": [-6.87, 0.0, 3.7, 3.6, 3.6], "RPBE": [-3.45, 0.0, 3.7, 3.6, 3.6]}, {"step": "MoO2(acac)2* → MoO2(acac)* + acac*", "note": "Its lowest proposed path had no saddle. Any further barrier is the height of a pose on that path over the lowest one.", "rev-vdW-DF2": [-1.28, 0.2, 10.1, 10.6, 11.0], "r²SCAN+rVV10": [-1.36, 0.17, 10.3, 10.8, 11.1], "optB88-vdW": [-1.16, 0.17, 10.4, 10.9, 11.2], "RPBE": [-0.98, 0.15, 10.6, 11.0, 11.3], "log10_prefactor": 12.3}, {"step": "MoO2(acac)* → MoO2* + acac*", "note": "Its lowest proposed path only rose, with no saddle, so the barrier is a lower bound for that path.", "rev-vdW-DF2": [-0.58, 0.55, 7.5, 8.5, 9.2], "r²SCAN+rVV10": [-0.59, 0.65, 6.5, 7.6, 8.5], "optB88-vdW": [-0.58, 0.5, 8.1, 9.0, 9.6], "RPBE": [-0.68, 0.45, 8.6, 9.4, 10.0], "log10_prefactor": 13.4}, {"step": "acac* → CH3C(O)CHC(CH2)O* + H*", "times": "2", "rev-vdW-DF2": [-0.37, 0.37, 10.1, 10.5, 10.8], "r²SCAN+rVV10": [-0.5, 0.35, 10.2, 10.6, 10.9], "optB88-vdW": [-0.38, 0.43, 9.4, 10.0, 10.3], "RPBE": [-0.26, 0.55, 8.1, 8.9, 9.4], "bonds_at_the_saddle": "C–H 1.55 Å", "log10_prefactor": 13.7}, {"step": "CH3C(O)CHC(CH2)O* → CH2C(O)CHC(CH2)O* + H*", "times": "2", "rev-vdW-DF2": [-0.37, 0.24, 11.1, 11.3, 11.5], "r²SCAN+rVV10": [-0.45, 0.22, 11.2, 11.4, 11.6], "optB88-vdW": [-0.3, 0.31, 10.3, 10.7, 10.9], "RPBE": [-0.35, 0.35, 9.9, 10.4, 10.7], "bonds_at_the_saddle": "C–H 1.51 Å", "log10_prefactor": 13.4}, {"step": "CH2C(O)CHC(CH2)O* → CH2CCHC(CH2)O* + O*", "times": "2", "rev-vdW-DF2": [-0.87, 0.75, 5.4, 6.8, 7.8], "r²SCAN+rVV10": [-0.9, 0.88, 4.1, 5.6, 6.8], "optB88-vdW": [-0.89, 0.75, 5.5, 6.9, 7.8], "RPBE": [-0.63, 0.7, 6.0, 7.3, 8.2], "bonds_at_the_saddle": "C–O 1.91 Å", "log10_prefactor": 13.4}, {"step": "CH2CCHC(CH2)O* → CH2CCHCCH2* + O*", "times": "2", "rev-vdW-DF2": [-0.55, 0.88, 4.3, 5.9, 7.0], "r²SCAN+rVV10": [-0.54, 1.01, 3.0, 4.8, 6.1], "optB88-vdW": [-0.5, 0.92, 4.0, 5.6, 6.7], "RPBE": [-0.46, 0.77, 5.5, 6.9, 7.9], "bonds_at_the_saddle": "C–O 1.84 Å", "log10_prefactor": 13.6}, {"step": "CH2CCHCCH2* → CH2CCHCCH* + H*", "times": "2", "rev-vdW-DF2": [-0.4, 0.34, 10.5, 10.9, 11.2], "r²SCAN+rVV10": [-0.49, 0.34, 10.5, 10.9, 11.2], "optB88-vdW": [-0.21, 0.46, 9.2, 9.8, 10.3], "RPBE": [-0.12, 0.54, 8.4, 9.1, 9.7], "bonds_at_the_saddle": "C–H 1.50 Å", "log10_prefactor": 13.9}, {"step": "CH2CCHCCH* → CH2CCHCCH(g)", "times": "2", "rev-vdW-DF2": [5.31, 5.31, -36.7, -26.7, -19.8], "r²SCAN+rVV10": [5.79, 5.79, -41.8, -31.0, -23.4], "optB88-vdW": [4.93, 4.93, -32.7, -23.4, -17.0], "RPBE": [3.68, 3.68, -19.3, -12.4, -7.6], "log10_prefactor": 19.9}, {"step": "MoO2* → MoO* + O*", "rev-vdW-DF2": [0.47, 1.13, 1.3, 3.4, 4.8], "r²SCAN+rVV10": [0.54, 1.25, 0.0, 2.3, 3.9], "optB88-vdW": [0.49, 1.12, 1.4, 3.5, 4.9], "RPBE": [0.42, 0.93, 3.4, 5.1, 6.3], "bonds_at_the_saddle": "Mo–O 2.90 Å", "log10_prefactor": 13.3}, {"step": "MoO* → Mo(s) + O*, as at a kink, with no saddle by assumption", "reaction_energy_eV": {"rev-vdW-DF2": -0.01, "r²SCAN+rVV10": -0.02, "optB88-vdW": 0.01, "RPBE": 0.3}}, {"step": "Si* + O* → SiO*", "times": "6", "rev-vdW-DF2": [0.41, 0.86, 3.9, 5.5, 6.6], "r²SCAN+rVV10": [0.5, 1.0, 2.3, 4.2, 5.5], "optB88-vdW": [0.37, 0.83, 4.2, 5.7, 6.8], "RPBE": [0.2, 0.71, 5.4, 6.7, 7.7], "bonds_at_the_saddle": "O–Si 2.46 Å", "log10_prefactor": 13.0}, {"step": "SiO* → SiO(g)", "times": "6", "rev-vdW-DF2": [4.12, 4.12, -26.8, -19.3, -14.1], "r²SCAN+rVV10": [4.7, 4.7, -33.0, -24.4, -18.4], "optB88-vdW": [3.96, 3.96, -25.1, -17.9, -12.9], "RPBE": [3.64, 3.64, -21.7, -15.0, -10.4], "log10_prefactor": 16.9}, {"step": "2 H* → H2*", "times": "3", "rev-vdW-DF2": [0.9, 1.0, 2.9, 4.7, 6.0], "r²SCAN+rVV10": [1.05, 1.12, 1.6, 3.7, 5.1], "optB88-vdW": [0.91, 1.03, 2.6, 4.5, 5.8], "RPBE": [0.9, 1.0, 2.9, 4.7, 6.0], "bonds_at_the_saddle": "H–H 1.21 Å", "log10_prefactor": 13.5}, {"step": "H2* → H2(g)", "times": "3", "rev-vdW-DF2": [0.22, 0.22, 12.4, 12.7, 12.9], "r²SCAN+rVV10": [0.3, 0.3, 11.6, 12.0, 12.3], "optB88-vdW": [0.19, 0.19, 12.8, 13.0, 13.1], "RPBE": [0.03, 0.03, 13.0, 13.1, 13.1], "log10_prefactor": 14.7}]}, {"dose": "Si2H6", "sum": "3 Si2H6(g) → 9 H2(g) + 6 Si*", "steps": [{"step": "Si2H6(g) → Si2H6*", "times": "3", "rev-vdW-DF2": [-2.02, 0.0, 5.0, 5.0, 4.9], "r²SCAN+rVV10": [-2.3, 0.0, 5.0, 5.0, 4.9], "optB88-vdW": [-1.88, 0.0, 5.0, 5.0, 4.9], "RPBE": [-1.05, 0.0, 5.0, 5.0, 4.9]}, {"step": "Si2H6* → SiH2SiH2* + 2 H*, with no saddle by assumption", "times": "3", "note": "Many starts of Si2H6* fell apart as they relaxed on the learned potential PET-MAD, so the simulation lets it split and rejoin with no saddle, beside any path that has one. DFT didn't test that.", "reaction_energy_eV": {"rev-vdW-DF2": -2.38, "r²SCAN+rVV10": -2.67, "optB88-vdW": -2.3, "RPBE": -2.38}}, {"step": "SiH2SiH2* → 2 SiH2*", "times": "3", "rev-vdW-DF2": [-1.34, 0.66, 6.9, 8.0, 8.8], "r²SCAN+rVV10": [-1.62, 0.75, 5.9, 7.2, 8.1], "optB88-vdW": [-1.13, 0.64, 7.1, 8.2, 9.0], "RPBE": [-1.25, 0.7, 6.5, 7.7, 8.6], "bonds_at_the_saddle": "Si–Si 3.24 Å", "log10_prefactor": 13.8}, {"step": "SiH2* → SiH* + H*", "times": "6", "rev-vdW-DF2": [-0.32, 0.11, 12.2, 12.4, 12.5], "r²SCAN+rVV10": [-0.37, 0.09, 12.3, 12.5, 12.6], "optB88-vdW": [-0.32, 0.12, 12.0, 12.2, 12.4], "RPBE": [-0.33, 0.11, 12.1, 12.3, 12.5], "bonds_at_the_saddle": "Si–H 1.82 Å", "log10_prefactor": 13.3}, {"step": "SiH* → Si* + H*", "times": "6", "rev-vdW-DF2": [-0.44, 0.15, 11.8, 12.1, 12.2], "r²SCAN+rVV10": [-0.5, 0.15, 11.8, 12.1, 12.2], "optB88-vdW": [-0.44, 0.16, 11.7, 12.0, 12.2], "RPBE": [-0.44, 0.16, 11.7, 12.0, 12.2], "bonds_at_the_saddle": "Si–H 1.81 Å", "log10_prefactor": 13.4}, {"step": "2 H* → H2*", "times": "9", "values": "as above"}, {"step": "H2* → H2(g)", "times": "9", "values": "as above"}]}]}, "competing_reactions": {"fastest_steps_of_each_reactant_and_ligand": {"MoO2(acac)2*": [{"step": "MoO2(acac)2* → MoO2(CH3C(O)CHC(CH2)O)(acac)* + H*", "rev-vdW-DF2": [-1.27, 0.3, 10.7, 11.1, 11.4], "r²SCAN+rVV10": [-1.42, 0.31, 10.6, 11.0, 11.3], "optB88-vdW": [-1.08, 0.34, 10.3, 10.8, 11.1], "RPBE": [-0.53, 0.34, 10.4, 10.8, 11.1], "bonds_at_the_saddle": "C–H 1.55 Å", "log10_prefactor": 13.8}, {"step": "MoO2(acac)2* → MoO2(acac)* + acac*", "values": "as above"}, {"step": "MoO2(acac)2* → MoO(acac)2* + O*", "note": "Its top isn't a converged saddle, but is held where a learned potential's was.", "rev-vdW-DF2": [-0.91, 0.5, 7.4, 8.4, 9.2], "r²SCAN+rVV10": [-0.94, 0.49, 7.4, 8.4, 9.2], "optB88-vdW": [-0.79, 0.5, 7.4, 8.4, 9.1], "RPBE": [-0.48, 0.51, 7.2, 8.3, 9.0], "log10_prefactor": 12.8}, {"step": "MoO2(acac)2* → MoO2(acac)2(g)", "rev-vdW-DF2": [6.98, 6.98, -52.7, -39.5, -30.3], "r²SCAN+rVV10": [7.83, 7.83, -61.8, -47.0, -36.7], "optB88-vdW": [6.87, 6.87, -51.6, -38.6, -29.5], "RPBE": [3.45, 3.45, -15.1, -8.5, -3.9], "log10_prefactor": 21.8}], "Si2H6*": [{"step": "Si2H6* → SiH2SiH2* + 2 H*, with no saddle by assumption", "values": "as above"}, {"step": "Si2H6* → SiH3SiH2* + H*", "rev-vdW-DF2": [-1.57, 0.04, 12.7, 12.8, 12.8], "r²SCAN+rVV10": [-1.79, 0.06, 12.5, 12.6, 12.7], "optB88-vdW": [-1.45, 0.04, 12.8, 12.8, 12.9], "RPBE": [-1.62, 0.06, 12.5, 12.6, 12.7], "bonds_at_the_saddle": "Si–H 2.26 Å", "log10_prefactor": 13.2}, {"step": "Si2H6* → 2 SiH3*", "rev-vdW-DF2": [-3.29, 0.02, 12.5, 12.5, 12.5], "r²SCAN+rVV10": [-3.78, 0.0, 12.8, 12.7, 12.7], "optB88-vdW": [-2.99, 0.07, 12.0, 12.1, 12.2], "RPBE": [-3.19, 0.04, 12.3, 12.3, 12.4], "bonds_at_the_saddle": "Si–Si 2.40 Å", "log10_prefactor": 12.7}, {"step": "Si2H6* → Si2H6(g)", "rev-vdW-DF2": [2.02, 2.02, -4.8, -1.0, 1.7], "r²SCAN+rVV10": [2.3, 2.3, -7.7, -3.4, -0.4], "optB88-vdW": [1.88, 1.88, -3.2, 0.3, 2.7], "RPBE": [1.05, 1.05, 5.6, 7.6, 8.9], "log10_prefactor": 16.8}], "acac*": [{"step": "acac* → CH3C(O)CHC(CH2)O* + H*", "values": "as above"}, {"step": "acac* + O* → CH3C(O)CHC(CH2)O* + OH*", "rev-vdW-DF2": [0.25, 0.78, 5.5, 6.7, 7.5], "r²SCAN+rVV10": [0.14, 0.81, 5.3, 6.5, 7.4], "optB88-vdW": [0.22, 0.84, 4.9, 6.2, 7.1], "RPBE": [0.14, 0.84, 4.9, 6.2, 7.1], "bonds_at_the_saddle": "C–H 1.47 Å, H–O 1.31 Å", "log10_prefactor": 13.6}]}, "the_precursor_alone": {"about": "One dose and purge of the precursor on the clean face at 400 °C, in rev-vdW-DF2's simulation.", "gases_given_off_less_taken_up_per_nm2": {"H2(g)": 18, "CO(g)": 15, "MoO2(acac)2(g)": -2.6}, "left_on_each_nm2": {"C2*": 5.2, "Mo*": 0.97, "O*": 0.32, "CC(C)O*": 0.28, "MoO2*": 0.051}, "one_of_its_routes": "MoO2(acac)2(g) → Mo(s) + 6 CO(g) + 7 H2(g) + 2 C2*", "steps": [{"step": "MoO2(acac)2(g) → MoO2(acac)2*", "values": "as above"}, {"step": "MoO2(acac)2* → MoO2(acac)* + acac*", "values": "as above"}, {"step": "MoO2(acac)* → MoO2* + acac*", "values": "as above"}, {"step": "acac* → CH3C(O)CHC(CH2)O* + H*", "times": "2", "values": "as above"}, {"step": "CH3C(O)CHC(CH2)O* → CH2C(O)CHC(CH2)O* + H*", "times": "2", "values": "as above"}, {"step": "CH2C(O)CHC(CH2)O* → CH2C(O)CHC(CH)O* + H*", "times": "2", "rev-vdW-DF2": [0.02, 0.93, 4.6, 6.1, 7.1], "r²SCAN+rVV10": [0.0, 1.04, 3.5, 5.1, 6.3], "optB88-vdW": [0.04, 1.01, 3.8, 5.4, 6.5], "RPBE": [0.04, 0.99, 3.9, 5.5, 6.7], "bonds_at_the_saddle": "C–H 1.63 Å", "log10_prefactor": 14.3}, {"step": "CH2C(O)CHC(CH)O* → CH2C(O)CHC(C)O* + H*", "times": "2", "rev-vdW-DF2": [-0.79, 0.28, 11.2, 11.5, 11.7], "r²SCAN+rVV10": [-0.91, 0.26, 11.4, 11.6, 11.8], "optB88-vdW": [-0.64, 0.46, 9.3, 9.9, 10.3], "RPBE": [-0.56, 0.54, 8.3, 9.1, 9.7], "bonds_at_the_saddle": "C–H 1.49 Å", "log10_prefactor": 13.9}, {"step": "CH2C(O)CHC(C)O* → CHC(O)CHC(C)O* + H*", "times": "2", "rev-vdW-DF2": [0.12, 1.17, 2.6, 4.5, 5.9], "r²SCAN+rVV10": [0.09, 1.28, 1.4, 3.5, 5.0], "optB88-vdW": [0.12, 1.17, 2.6, 4.5, 5.9], "RPBE": [0.16, 1.23, 2.0, 4.0, 5.4], "bonds_at_the_saddle": "C–H 1.85 Å", "log10_prefactor": 14.8}, {"step": "CHC(O)CHC(C)O* → CC(O)CHC(C)O* + H*", "times": "2", "rev-vdW-DF2": [0.1, 0.91, 5.3, 6.7, 7.7], "r²SCAN+rVV10": [0.07, 0.96, 4.8, 6.3, 7.4], "optB88-vdW": [0.19, 1.04, 3.9, 5.6, 6.8], "RPBE": [0.29, 1.05, 3.7, 5.4, 6.6], "bonds_at_the_saddle": "C–H 1.41 Å", "log10_prefactor": 14.7}, {"step": "CC(O)CHC(C)O* → CC(O)CHCO* + C*", "times": "2", "rev-vdW-DF2": [-0.14, 0.93, 4.2, 5.8, 7.0], "r²SCAN+rVV10": [-0.16, 0.97, 3.8, 5.5, 6.7], "optB88-vdW": [-0.19, 1.03, 3.1, 5.0, 6.3], "RPBE": [-0.33, 0.82, 5.4, 6.8, 7.8], "bonds_at_the_saddle": "C–C 2.05 Å", "log10_prefactor": 14.0}, {"step": "CC(O)CHCO* → CHC(C)O* + CO*", "times": "2", "rev-vdW-DF2": [-0.12, 0.75, 5.5, 6.8, 7.8], "r²SCAN+rVV10": [-0.16, 0.75, 5.5, 6.8, 7.8], "optB88-vdW": [-0.04, 0.83, 4.7, 6.2, 7.2], "RPBE": [-0.1, 0.8, 5.0, 6.4, 7.4], "bonds_at_the_saddle": "C–C 1.81 Å", "log10_prefactor": 13.5}, {"step": "CHC(C)O* → CC(C)O* + H*", "times": "2", "rev-vdW-DF2": [0.38, 1.23, 1.1, 3.2, 4.6], "r²SCAN+rVV10": [0.3, 1.25, 0.8, 3.0, 4.5], "optB88-vdW": [0.39, 1.27, 0.6, 2.8, 4.3], "RPBE": [0.46, 1.36, -0.3, 2.0, 3.7], "bonds_at_the_saddle": "C–H 1.60 Å", "log10_prefactor": 13.9}, {"step": "MoO2* → MoO* + O*", "values": "as above"}, {"step": "MoO* → Mo(s) + O*, as at a kink, with no saddle by assumption", "values": "as above"}, {"step": "2 H* → H2*", "times": "7", "values": "as above"}, {"step": "H2* → H2(g)", "times": "7", "values": "as above"}, {"step": "CC(C)O* + O* → CC(O)CO*", "times": "2", "rev-vdW-DF2": [0.86, 1.67, -5.0, -1.9, 0.3], "r²SCAN+rVV10": [0.88, 1.79, -6.3, -2.9, -0.6], "optB88-vdW": [0.85, 1.66, -4.8, -1.8, 0.4], "RPBE": [0.7, 1.54, -3.6, -0.8, 1.3], "bonds_at_the_saddle": "C–O 1.91 Å", "log10_prefactor": 12.8}, {"step": "CC(O)CO* → CCO* + CO*", "times": "2", "rev-vdW-DF2": [-0.69, 0.6, 7.4, 8.5, 9.3], "r²SCAN+rVV10": [-0.59, 0.63, 7.2, 8.3, 9.1], "optB88-vdW": [-0.62, 0.63, 7.1, 8.2, 9.0], "RPBE": [-0.91, 0.51, 8.4, 9.3, 9.9], "bonds_at_the_saddle": "C–C 1.88 Å", "log10_prefactor": 13.8}, {"step": "CCO* → C2* + O*", "times": "2", "rev-vdW-DF2": [-1.1, 0.66, 6.5, 7.6, 8.5], "r²SCAN+rVV10": [-1.18, 0.64, 6.6, 7.8, 8.6], "optB88-vdW": [-1.12, 0.63, 6.7, 7.9, 8.7], "RPBE": [-0.87, 0.75, 5.5, 6.8, 7.8], "bonds_at_the_saddle": "C–O 1.70 Å", "log10_prefactor": 13.4}, {"step": "C* + O* → CO*", "times": "2", "rev-vdW-DF2": [0.9, 1.55, -2.9, -0.1, 1.9], "r²SCAN+rVV10": [0.99, 1.65, -4.0, -1.0, 1.2], "optB88-vdW": [0.9, 1.55, -3.0, -0.1, 1.9], "RPBE": [0.62, 1.44, -1.8, 0.8, 2.7], "bonds_at_the_saddle": "C–O 1.76 Å", "log10_prefactor": 13.5}, {"step": "CO* → CO(g)", "times": "6", "rev-vdW-DF2": [2.03, 2.03, -5.0, -1.3, 1.3], "r²SCAN+rVV10": [2.18, 2.18, -6.6, -2.6, 0.1], "optB88-vdW": [1.92, 1.92, -3.8, -0.3, 2.1], "RPBE": [1.42, 1.42, 1.5, 4.0, 5.8], "log10_prefactor": 16.6}]}, "by_thermodynamics": {"about": "Each reactant's most favourable overall reaction by itself or with the film, whatever its rate, among the calculated solids and this network's gases, by rev-vdW-DF2's free energy at 300 °C.", "MoO2(acac)2": {"reaction": "22 Mo(s) + MoO2(acac)2(g) → 10 Mo2C(s) + 3 MoO2(s) + 7 H2(g)", "electronic energy, and free energy at 200, 300 and 400 °C with each gas at 1 bar, in eV": {"rev-vdW-DF2": [-9.83, -14.19, -14.71, -15.26], "r²SCAN+rVV10": [-9.15, -13.51, -14.02, -14.58], "optB88-vdW": [-9.86, -14.22, -14.74, -15.29], "RPBE": [-4.79, -9.15, -9.66, -10.22]}, "agreement": "The functionals agree on the sign at 300 °C, where they differ by up to 5.08 eV, or 38% of its mean size."}, "Si2H6": {"reaction": "6 Mo(s) + Si2H6(g) → 2 Mo3Si(s) + 3 H2(g)", "electronic energy, and free energy at 200, 300 and 400 °C with each gas at 1 bar, in eV": {"rev-vdW-DF2": [-2.99, -3.95, -4.12, -4.3], "r²SCAN+rVV10": [-3.22, -4.17, -4.35, -4.53], "optB88-vdW": [-2.51, -3.47, -3.64, -3.82], "RPBE": [-2.61, -3.56, -3.74, -3.92]}, "agreement": "The functionals agree on the sign at 300 °C, where they differ by up to 0.71 eV, or 18% of its mean size."}}, "decomposition_in_the_gas": {"method": "Single points in Gaussian bases in our DFT code, on PBE0-D3(BJ) structures, for the single steps that a search with the learned potential OrbMol-v2 found likeliest. Saddles have transition-state theory's rates, and bonds that break without one a ceiling, from rejoining at every collision. The rates are for 10 Pa of the vapour in 100 Pa of N2, and are forward ones alone, so less is lost where the products rejoin. Surfaces, chains and routes of several steps aren't counted, and can be far faster. Against 5 measured rates of silanes' and aluminium alkyls' eliminations at high pressure, the rates were off by a mean factor of 18.1 in ωB97M-V, 19.8 in PBE0-D3(BJ) and 86.0 in r²SCAN-D4. As free-energy barriers, in ωB97M-V, 8 differences between them of over 0.2 eV (0.68 on average) were 29% off, and 100% had the right sign. So ωB97M-V missed our pass mark (tenfold, with differences under 50% off and 85% right in sign). No transition metal's rate was checked, nor the slowing at low pressure. These rates aren't in the simulation.", "MoO2(acac)2": {"fastest_at_400_°C": "MoO2(acac)2 → MoO2(CH3C(O)CHC(CH2)O) + Hacac", "log10 of the calculated channels' forward rate per second at 200, 300 and 400 °C": {"ωB97M-V": [-7.6, -4.1, -1.4], "PBE0-D3(BJ)": [-6.2, -2.9, -0.6], "r²SCAN-D4": [-5.9, -2.7, -0.4], "ωB97M(2)": [-8.1, -4.5, -2.0], "CCSD(T)": [-8.0, -4.4, -1.9]}}, "Si2H6": {"fastest_at_400_°C": "Si2H6 → SiH4 + SiH2", "doubts": ["Some of these results are doubtful; see the notes after them."], "log10 of the calculated channels' forward rate per second at 200, 300 and 400 °C": {"ωB97M-V": [-7.6, -3.8, -1.2], "PBE0-D3(BJ)": [-9.8, -5.4, -2.5], "r²SCAN-D4": [-9.9, -5.5, -2.6], "ωB97M(2)": [-8.0, -4.1, -1.5], "CCSD(T)": [-8.0, -4.1, -1.5]}, "notes_on_the_results": {"doubts": ["This molecule is one of the check's. At 327 °C and high pressure, ωB97M-V's rate for single molecules is 25 times too fast."]}}}}, "simulated_growth": {"about": "Simulated every 25 °C. Growth is the metal's atoms a nm² in the last cycle, and counts from 0.15. It's unlimited, as in chemical vapour deposition, if it's over 30 or if a dose of the precursor by itself still deposits over a quarter as much after 200 to 1,900 s of it, on the shared steps, which lack any traps or routes that this cycle's add. That deposit may then still be changing, by tenfold or more. What one reactant deposits otherwise is named at about that share, and etching is a net loss of the metal. Such rates assume an endless supply of gas. Self-limited growth needn't be saturated, since the cycle may clear the residues that stop a reactant by itself. A window is where growth is self-limited, the metal's share of the deposit is within 9 at.% of the film's, the precursor doesn't go on depositing with its residues, and no foreign solid is named. One is named only if it's favoured at the end of every dose (in unlimited growth, of the precursor's), among the elements and the incomplete set of compounds, nearly all binary, that were calculated. The face also has to hold over one atom a nm² of each of its foreign elements, even if only in whole ligands, so a solid may be favoured within a window too. Of several, the one that gains most for each of its atoms is named, though another may be more stable. All four functionals put every checked deposition from a halide, a carbonyl or RuO4 too far uphill, by about half of its enthalpy's mean size, so a lack of growth, or etching, may be false even where they agree.", "doubt": "As the precursor lands, a ligand already lets go of much of its hold on the metal, so its binding includes that, and its first barriers aren't those of the whole molecule. Whether a search finds such a form is partly chance, and can make similar precursors' binding differ by over 2 eV. The precursor's carbon has no sink in the model's main runs, so any that stays shuts the face, and limits the growth by assumption. A lack of deposition by the precursor alone, or a window's upper end, is therefore no sign that it's stable. In the other limit, if its carbon can also become graphite with no barrier, which may be too easy, the precursor alone first goes on depositing at 475 °C in rev-vdW-DF2. Only bare C atoms and chains become graphite, so any other fragments can jam the face, and delay that by over 100 K.", "rev-vdW-DF2": {"outcomes": {"50 °C": "no growth of Mo, with solid SiO2 favoured", "75 to 150 °C": "no growth of Mo, with solid C favoured", "175 to 275 °C": "no growth of Mo, with solid SiO2 favoured", "300 to 650 °C": "no growth of Mo, with solid MoSi2 favoured"}, "°C": [100, 150, 200, 250, 300, 350, 400], "Mo in a cycle": [0, 0, 0, 0.0094, 0, 0, 0], "Mo from the precursor alone, with no sink for its carbon": [0, 0, 0, 0, 0.014, 0, 0], "Mo from the precursor alone, if its residues can form solids, and its carbon graphite, with no barrier": [0.02, 0, 0, 0.011, 0, 0, 0], "still_changing_in_the_last_cycle": "300 °C", "C left in broken ligands by its first dose": [14, 12, 11, 8.5, 7.8, 8.1, 11], "at_400_°C_where_the_cycles_give_no_growth": {"left_on_each_nm2": {"Si*": 18, "C2*": 5.4, "Mo*": 0.97, "CC(C)O*": 0.37}, "most_limiting_step": "The face is still slowly filling with C, of which the doses remove less than they bring."}}, "r²SCAN+rVV10": {"outcomes": {"50 to 100 °C": "no growth of Mo, with solid SiO2 favoured", "125 to 150 °C": "no growth of Mo, with solid C favoured", "175 to 300 °C": "no growth of Mo, with solid SiO2 favoured", "325 to 650 °C": "no growth of Mo, with solid MoSi2 favoured"}, "°C": [100, 150, 200, 250, 300, 350, 400], "Mo in a cycle": [0, 0, 0, 0, 0.012, 0, 0], "Mo from the precursor alone, with no sink for its carbon": [0, 0, 0, -0.0057, 0.011, 0, 0], "Mo from the precursor alone, if its residues can form solids, and its carbon graphite, with no barrier": [0, 0.017, 0, 0, 0.025, 0, 0], "still_changing_in_the_last_cycle": "325 °C", "C left in broken ligands by its first dose": [9.1, 14, 13, 11, 8.8, 8.2, 8.8], "at_400_°C_where_the_cycles_give_no_growth": {"left_on_each_nm2": {"Si*": 18, "C2*": 5.2, "Mo*": 0.56, "CC(C)O*": 0.47}, "most_limiting_step": "The face is still slowly filling with C, of which the doses remove less than they bring."}}, "optB88-vdW": {"outcomes": {"50 to 250 °C": "no growth of Mo, with solid SiO2 favoured", "275 to 650 °C": "no growth of Mo, with solid SiC favoured"}, "°C": [100, 150, 200, 250, 300, 350, 400], "Mo in a cycle": [0, 0, 0, 0.014, 0, 0, 0], "Mo from the precursor alone, with no sink for its carbon": [0.011, 0, 0, 0.012, 0, 0, 0], "Mo from the precursor alone, if its residues can form solids, and its carbon graphite, with no barrier": [0.022, 0.015, 0, 0.081, 0.63, 2.9, 1.7], "still_changing_in_the_last_cycle": "75 and 275 °C", "C left in broken ligands by its first dose": [14, 13, 11, 8.2, 7.8, 9.1, 12], "at_400_°C_where_the_cycles_give_no_growth": {"left_on_each_nm2": {"Si*": 18, "C2*": 3.8, "CC(C)O*": 1.6, "Mo*": 1.2}, "most_limiting_step": "The face is still slowly filling with C and O, of which the doses remove less than they bring."}}, "RPBE": {"outcomes": {"50 to 250 °C": "no growth of Mo, with solid SiO2 favoured", "275 to 650 °C": "no growth of Mo, with solid MoSi2 favoured"}, "°C": [100, 150, 200, 250, 300, 350, 400], "Mo in a cycle": [0, 0, 0, 0, 0.01, 0, 0], "Mo from the precursor alone, with no sink for its carbon": [0, 0, 0, 0, 0.023, 0, 0], "Mo from the precursor alone, if its residues can form solids, and its carbon graphite, with no barrier": [0, 0, 0, 0, 0.021, 0.55, 1.6], "still_changing_in_the_last_cycle": "300 to 325 °C", "C left in broken ligands by its first dose": [7.0, 6.8, 7.6, 6.9, 6.7, 6.5, 7.3], "at_400_°C_where_the_cycles_give_no_growth": {"left_on_each_nm2": {"Si*": 18, "C2*": 5.8, "Mo*": 1.9}, "most_limiting_step": "The face is still slowly filling with C, of which the doses remove less than they bring."}}, "rev-vdW-DF2, if every adsorbate crowds every other": {"50 to 125 °C": "no growth of Mo, with solid SiO2 favoured", "150 to 650 °C": "no growth of Mo, with solid C favoured"}}, "one_simulated_cycle": {"about": "Cycle 100 of rev-vdW-DF2's simulation at 400 °C, on each nm². Only the largest amounts are given.", "doses": [{"dose": "MoO2(acac)2", "gases_given_off_less_taken_up": {}, "left_after_its_purge": {"Si*": 18, "C2*": 5.4, "Mo*": 0.97, "CC(C)O*": 0.37}}, {"dose": "Si2H6", "gases_given_off_less_taken_up": {}, "left_after_its_purge": {"Si*": 18, "C2*": 5.4, "Mo*": 0.97, "CC(C)O*": 0.37}}]}, "simulated_window_up_to_400_°C": {"rev-vdW-DF2": "none", "r²SCAN+rVV10": "none", "optB88-vdW": "none", "RPBE": "none", "agreement": "No functional has one.", "rev-vdW-DF2, if every adsorbate crowds every other": "none", "rev-vdW-DF2, if the steps whose tops weren't found have no barrier": "none"}}